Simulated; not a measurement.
{"formula": "SrCeCuSe2S", "space_group": "Cmcm", "property": "Bader charges", "method": {"name": "r²SCAN+rVV10, with Bader's analysis of the density", "program": "our DFT code", "known_error": "In our tests on over 100 crystals, our DFT code's and VASP's mean charges of an element differed by 0.01 e in the median, and by about 0.3 e at most, in perchlorates, where our DFT code's match a calculation with all the electrons."}, "notes": ["A Bader charge is not an oxidation state: in a salt it's usually smaller, and in an alloy it also counts how the atoms share the space.", "Our own script averages the atoms' charges, and gives any maximum of the density on a bond between two like atoms of a non-metal or metalloid to those atoms.", "The remaining notes are on the crystal's structure and ground state.", "r²SCAN leaves the 4f electron of trivalent Ce at the Fermi level, which can make an insulator a metal. A partly filled 4f shell has several states in r²SCAN, and a calculation can end in one that is up to 0.1 eV per atom above the lowest.", "Beside the open 4f shell of trivalent Ce, Eu or Yb, the gap in r²SCAN+rVV10 usually opens at the 4f levels, and was 4 to 8 times too narrow in our tests on five oxides.", "r²SCAN+rVV10 can choose the wrong magnetic order, or give one to a crystal that really has none."], "caution": "The crystal's structure or ground state is in some doubt; see the notes after the results.", "structure": {"cell": {"a": 4.118, "b": 13.273, "c": 10.702}, "sites": [["Sr", "4c", 0, 0.2624, 0.25], ["Ce", "4a", 0, 0, 0], ["Cu", "4c", 0, 0.5278, 0.25], ["Se", "8f", 0, 0.3534, 0.5749], ["S", "4c", 0, 0.9298, 0.25]], "relaxed_in": "r²SCAN+rVV10", "starting_structure": "a calculated one from the Open Quantum Materials Database"}, "values": {"mean_charges_e": {"Sr": 1.54, "Ce": 1.78, "Cu": 0.33, "Se": -1.19, "S": -1.26}, "mean_basin_volumes_Å3": {"Sr": 19.3, "Ce": 19.9, "Cu": 14.5, "Se": 32.7, "S": 27.0}}, "ground_state": {"method": "r²SCAN+rVV10", "program": "our DFT code", "energy_above_hull_meV_per_atom": 3, "magnetic_order": "antiferromagnetic", "kind_of_order_is_decided_in_this_method": false}, "notes_on_the_results": {"notes": ["The remaining notes are on the crystal's structure and ground state.", "The magnetic order is undecided, since the lowest states are too close to rank with confidence.", "The gap depends on the order: in r²SCAN+rVV10 and on the same k-points, another state, with a net moment of 1.0 μB per formula unit, has a gap that is 0.09 eV narrower."]}, "run_times": {"this_property": ["Our DFT code, r²SCAN+rVV10 single point with Bader charges (24 atoms, 72 k-points, spin-polarised): 2.6 min on 16 vCPUs (Intel Xeon)."]}}